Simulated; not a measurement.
{"formula": "CoIr", "space_group": "P2/m", "property": "magnetic ground state among collinear orders", "method": {"name": "r²SCAN", "program": "dft", "known_error": "On metals of V to Ni other than oxides and halides in our tests, it told rightly whether a magnet has a net moment or is an antiferromagnet in 82 of 96, made strong magnets' net moments 14% too large on average, and gave moments to 13 of 22 that have no magnetic order. Its competing phases and elements may have used any of our builds. Put on one zero, their energies agreed within 0.13 meV per atom in nine of ten, but about one magnetic run in fifty ended in another state."}, "notes": ["The moments are spins alone, and a site's is that within a sphere whose radius is about 0.4 of its atom's shortest bond.", "A label such as Co1 counts that element's sites, in the structure's order.", "The values with spin–orbit coupling rest on a further run, with no atom moved and the spins started along c. All the others leave it out.", "r²SCAN puts the magnetic metals Cr, Fe and Co too low in energy beside many of their compounds, so one that has been made can seem unstable, most of all where that element is among its competing phases.", "Plain r²SCAN's moments in the antiferromagnetic metals that we tested were about right where the measured ones are large, but 1 to 2 μB too high where those are about 2 μB or less. Plain r²SCAN also gives moments, small or large, to many metals that have no magnetic order."], "caution": "Some of these results are doubtful; see the notes after them.", "structure": {"cell": {"a": 4.461, "b": 2.693, "c": 12.678, "beta": 95.58}, "sites": [["Co", "2m", 0.0952, 0, 0.25], ["Co", "2m", 0.1847, 0, 0.5819], ["Co", "2m", 0.2906, 0, 0.915], ["Ir", "2n", 0.2078, 0.5, 0.0842], ["Ir", "2n", 0.298, 0.5, 0.4167], ["Ir", "2n", 0.3875, 0.5, 0.7477]], "relaxed_in": "r²SCAN", "starting_structure": "a calculated one from the Alexandria database"}, "values": {"magnetic_order": "antiferromagnetic", "kind_of_order_is_decided_in_this_method": true, "net_moment_μB_per_formula_unit": 0.0, "site_moments_μB": {"Co1": [2.0, -2.0], "Co2": [1.97, -1.97], "Co3": [1.99, -1.99], "Ir1": [0.04, -0.04], "Ir2": [0.39, -0.39], "Ir3": [0.36, -0.36]}, "with_spin_orbit": {"sizes_of_spin_moments_μB": {"Co": 1.96, "Ir": {"from": 0.04, "to": 0.37}}}, "without_it_on_the_same_k_points": {"sizes_of_spin_moments_μB": {"Co": 1.99, "Ir": {"from": 0.03, "to": 0.39}}}, "list_of_orders": [{"order": "the ground state's order (spins opposed in none of the Co2–Co2 pairs at 2.55 Å, none of the Co1–Co3 pairs at 2.63 Å and all at 3.64 Å)", "energy_meV_per_magnetic_atom": -16.2}, {"order": "parallel spins (0.7 μB on Ir)", "energy_meV_per_magnetic_atom": 0}, {"order": "spins opposed in none of the Co2–Co2 pairs at 2.55 Å, 1/3 of the Co3–Ir1 pairs at 2.62 Å, none of the Co1–Co3 pairs at 2.63 Å and all at 3.64 Å (0.3 μB on Ir)", "energy_meV_per_magnetic_atom": 4.7}, {"order": "spins opposed in all of the Co2–Co2 pairs at 2.55 Å, none of the Co3–Ir1 pairs at 2.62 Å, none of the Co1–Co3 pairs at 2.63 Å and none at 3.64 Å (0.7 μB on Ir)", "energy_meV_per_magnetic_atom": 15.5}]}, "ground_state": {"method": "r²SCAN", "program": "dft", "energy_above_hull_meV_per_atom": 52}, "notes_on_the_results": {"notes": ["By their coarse meshes of k-points, the list's energies can be several meV off.", "Another structure of this formula, one from the Materials Project in space group P-6m2, lies 41 meV per atom below the crystal.", "Spins are parallel out to 2.71 Å, and opposed in all of the Co3–Co3 pairs at 3.53 Å and in all of the Co1–Co3 pairs at 3.60 Å.", "This is the lowest state found from 39 collinear starts. The list's distances and energies, per Co, are from rougher runs with fewer k-points, on the structure relaxed from parallel spins. With the two compared states relaxed and with the full k-points, this state lies 24 meV per Co below parallel spins. The list leaves out further states, from +8.4 up."]}}